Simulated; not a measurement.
{"formula": "C7H16N2O", "space_group": "P2_12_12", "property": "effective masses", "method": {"name": "r²SCAN+rVV10 without spin–orbit coupling or phonons, as the bare bands' conductivity masses, averaged over each edge's carriers at 300 K", "program": "The DFT code and BoltzTraP2 26.3.1"}, "notes": ["A carrier's mass is the harmonic mean over directions.", "The distance to the next band is the least at one k-point, among the states within 0.1 eV of the edge.", "Values are capped at 50 mₑ. A heavier mass is only rough, and the interpolation's noise can make it far too light.", "Coordinates of k are in the reciprocal axes of the conventional cell.", "The remaining notes are on the crystal's structure and ground state.", "A measured crystal that otherwise matches it is reported with a distortion to a lower symmetry, which the calculated one lacks.", "In a crystal of molecules, the gap in r²SCAN+rVV10 was typically 35 to 45% narrower than by G₀W₀ in our tests."], "caution": "Some of these results are doubtful; see the notes after them.", "structure": {"cell": {"a": 8.866, "b": 10.042, "c": 4.607}, "sites": [["C", "2a", 0, 0, 0.1828], ["C", "4c", 0.1628, 0.6077, 0.8717], ["C", "4c", 0.1896, 0.1783, 0.2018], ["C", "4c", 0.2172, 0.2969, 0.3993], ["H", "4c", 0.0802, 0.0801, 0.5583], ["H", "4c", 0.0851, 0.6757, 0.9814], ["H", "4c", 0.1087, 0.573, 0.6725], ["H", "4c", 0.112, 0.3487, 0.4483], ["H", "4c", 0.1376, 0.2131, 0.0003], ["H", "4c", 0.1824, 0.5218, 0.0117], ["H", "4c", 0.2044, 0.8663, 0.7025], ["H", "4c", 0.2316, 0.7649, 0.3962], ["O", "2a", 0, 0, 0.9112], ["N", "4c", 0.0819, 0.0888, 0.3384]], "relaxed_in": "r²SCAN+rVV10", "starting_structure": "a measured one from the Crystallography Open Database"}, "values": {"electron_mass_mₑ": 1.3, "electron_masses_by_direction_mₑ": {"along c": 0.94, "along b": 1.0, "along a": 3.3}, "electron_density_of_states_mass_mₑ": 1.5, "effective_density_of_conduction_states_at_300_K_per_cm3": 4.8e+19, "conduction_bottom_at": "Γ", "distance_to_the_next_conduction_band_eV": 0.19, "hole_mass_mₑ": 18, "hole_masses_by_direction_mₑ": {"along a": 12, "along b": 14, "along c": "over 50"}, "hole_density_of_states_mass_mₑ": 18, "effective_density_of_valence_states_at_300_K_per_cm3": 2e+21, "valence_top_at": "near k = (0.28, 0, 0.5)", "distance_to_the_next_valence_band_eV": 0.0}, "ground_state": {"method": "r²SCAN+rVV10", "program": "dft", "energy_above_hull_meV_per_atom": 56, "magnetic_order": "none"}, "notes_on_the_results": {"notes": ["Holes, whose edge lies at a point near k = (0.28, 0, 0.5): 12.1 mₑ along a, 14.1 along b and 110 along c, with a harmonic mean of 18.4. Their density-of-states mass, with all bands and valleys, is 18.3 mₑ. At the edge's own wavevector, the next band lies 0.09 eV lower. Among the states within 0.1 eV of the edge, that vertical distance falls to zero.", "The remaining notes are on the crystal's structure and ground state.", "Its volume ends 9% smaller than in the measured structure from which it began. The calculation leaves out thermal and zero-point expansion.", "The crystal's relaxation began in space group P1 with 52 atoms in the primitive cell, and ended within 0.03 Å of the higher symmetry of space group P2_12_12."], "on_the_method": {"known_error": "We have no test on crystals of molecules or on bands as narrow as its holes', whose masses depend strongly on the functional, and whose real carriers often hop as small polarons."}}, "run_times": {"this_property": ["r²SCAN+rVV10 single point with band energies, 6 runs (52 atoms, 24 k-points): from 6 s (bands at 1 k-point) to 51 s (bands at 263 k-points) on 16 vCPUs, summing to 3.1 min.", "BoltzTraP2, band interpolation and Boltzmann transport (52 atoms, 4 bands, 585 irreducible k-points): 5 s on 4 vCPUs (AMD EPYC).", "Together these used 50 vCPU-minutes."]}}